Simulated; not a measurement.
{"formula": "K2Ge(IO3)6", "space_group": "R-3", "property": "point defect", "of": {"defect": "Al on Ge's site"}, "method": {"name": "HSE06 supercell at one k-point, with the atoms held where r²SCAN left them after a search in PBEsol, and corrected for its size", "program": "VASP 6.6.1, with our DFT code for the band gap and the permittivities, and pydefect 0.10.1 for the correction", "known_error": "Only two deep acceptors' levels were checked, which were 0.06 and 0.13 eV deeper than measured; it binds localised holes less deeply than our study in r²SCAN, by up to 2 eV in the widest gaps."}, "notes": ["Charges from +3 to −1 were calculated, in a supercell of 54 atoms whose images lie 10.0 Å apart. There, at one mean-value k-point, away from Γ, VASP relaxed 15 defect structures with PBEsol, and then, with r²SCAN, the best at each charge that the defect held. A relaxation stops, often at its first step in the second functional, once it is predicted to gain under 4 meV more in the first or 8 meV in the second, and that gain is counted. One that runs out of steps may have up to 50 meV left. The size correction (after Kumagai and Oba) uses a static permittivity of 11.4 to 13.1 by axis.", "Only the nearest neighbours are listed, so longer bonds may be left out.", "The remaining notes are on the crystal's structure and ground state.", "The gap in r²SCAN is typically 20 to 30% too narrow, by our tests."], "caution": "Some of these results are doubtful; see the notes after them.", "structure": {"cell": {"a": 11.167, "c": 11.394}, "sites": [["K", "6c", 0, 0, 0.3244], ["Ge", "3a", 0, 0, 0], ["I", "18f", 0.0208, 0.4104, 0.7742], ["O", "18f", 0.0532, 0.5716, 0.3611], ["O", "18f", 0.0641, 0.5362, 0.1205], ["O", "18f", 0.0794, 0.1556, 0.1013]], "relaxed_in": "r²SCAN", "starting_structure": "a measured one from the Crystallography Open Database"}, "values": {"host_band_gap_eV": 4.53, "stable_charges": null, "transition_levels": [{"charges": "+2/-1", "above_valence_band_eV": null, "below_conduction_band_eV": null}]}, "ground_state": {"method": "r²SCAN", "program": "our DFT code", "energy_above_hull_meV_per_atom": 0, "magnetic_order": "none"}, "notes_on_the_results": {"notes": ["VASP then ran HSE06 on four of the defect's structures and on the perfect cell, with the atoms held. Those are the states that were stable in r²SCAN or might become so, and the hybrid hasn't tested any other charge. The valence-band top is the perfect cell's highest level, moved by r²SCAN's step from its k-point to the true top, and the gap of 4.5 eV is HSE06's by our DFT code. These values leave out spin–orbit coupling, which narrows the ground state's gap by 0.05 eV.", "The study in r²SCAN has these doubts. The closed shell at a charge of +1 came out unstable beside a stable open one, from whose structure it wasn't started. So a lower form or spin of it may have been missed, and its energy and levels aren't settled. By this method a hole also traps itself in the perfect crystal, by 0.50 eV, so no more than the rest of its depth binds it to the defect. The hybrid ran only on its structures, so a level beside a charge of +1 isn't settled here either.", "As the Fermi level rises through the gap, the defect's charge seems to go from +2 to −1. (+2/−1) isn't settled: at a charge of 0, the study in r²SCAN, with self-interaction taken out, traps its hole, and the hybrid binds it less than that study does, and by under 0.6 eV if at all, on a structure from that study. Whatever that state's energy, the charges +1 and −1 cross 0.44 eV above the valence-band top and 4.09 eV below the conduction-band bottom, so the acceptor level is at least that deep. The charge of +2 may not be stable at all, since the state at a charge of 0 may lie lower.", "Counting from the valence-band top, the study from r²SCAN's energies, in the same gap, has (+2/0) at 0.71 eV; (0/−1) at 0.87 eV. That study's energy at a charge of 0 isn't plain r²SCAN's, whose self-interaction tends to spread a carrier. The trapped hole's energy is taken from its orbital, as calculated in the same structure without that carrier. Not all of that study's levels are settled.", "At a charge of −1, it has 6 O at 1.89 Å, where Ge had 6 O at 1.90 Å. At a charge of +2, with one unpaired electron and 94% of the atoms' spin on two O, it has 6 O at 1.80 to 2.04 Å, where Ge had 6 O at 1.90 Å, and lies 0.4 Å off the site, and one O atom has moved 0.9 Å off its site, and two O have formed a bond of 1.36 Å.", "At a charge of +2, HSE06 leaves a force of 1.7 eV/Å, net of any in the perfect cell, on an atom, so that state might gain up to some tenths of an eV by relaxing. With self-interaction taken out, the study in r²SCAN traps a hole 0.87 eV from the valence-band top, at a charge of 0. Methods can differ by half an eV or more on such a carrier, even on one structure.", "These further numbers aren't settled. A state at a charge of 0 isn't counted, since a carrier is bound less than in r²SCAN with its self-interaction taken out. If it is counted, then by HSE06's own states, at +2, +1, 0 and −1, the metastable (0/−1) lies 0.32 eV above the valence-band top, and (+2/−1) lies 0.78 eV above the valence-band top.", "HSE06 often makes so wide a gap too narrow, by a few tenths of an eV or, in the widest, by over 2 eV, so levels may lie further from one edge or both than is given, and one just inside the true gap may be missed."]}, "run_times": {"this_property": ["Our DFT code, HSE06 single point with band energies (27 atoms, 3×3×3 k-mesh, bands at 2 k-points): 2.0 min on 16 vCPUs (Intel Xeon).", "Our DFT code, r²SCAN single point with band energies (27 atoms, 54 k-points, bands at 4 k-points): 11 s on 16 vCPUs (Intel Xeon).", "Our DFT code, r²SCAN DFPT Γ-point phonons, permittivity and Born charges with their ground state (27 atoms, 3×3×3 k-mesh, further k-points of its own for the field's response): 81 s on 16 vCPUs (Intel Xeon).", "pydefect, finite-size charge corrections, 23 runs: 1 to 4 s each on 4 vCPUs (AMD EPYC), summing to 54 s.", "Its runs, timed or not, include those on the perfect crystal, and the semilocal search for the defect's structures."]}}